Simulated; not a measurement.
{"formula": "C9H5ClFNO2S", "space_group": "P2_1/c", "property": "orbital make-up of the electronic states", "method": {"name": "r²SCAN+rVV10, with Löwdin's projections of the states", "program": "our DFT code", "known_error": "In our tests on 61 crystals, our DFT code and VASP agreed within 0.05 eV on a centre and 1 point on a share nine times in ten, but another choice of orbitals often changes a share by 10 to 60% of itself, and typically moves a centre by 0.1 eV, or by 0.3 for an early metal's d and 0.7 for a metal's p."}, "notes": ["Our DFT code projects the states on free atoms' orbitals, made orthogonal by Löwdin's method, and our own script averages over energy, so counts and shares are approximate.", "A shell's centre is the mean energy of the middle 80% of its filled states, over all its element's atoms, and its marks are the means around their 10% and 90% points. Its count includes its share of the bonds, so a formally empty shell has one too.", "Energies are from the valence-band top, and states are counted down to −12 eV. A shell may have gaps between its marks, so its centre is a mean and needn't be a level. Weight in a distant band can pull a mark far out, and the centre too.", "The shares of the highest filled and the lowest empty state are means over any states that are degenerate with them. Those within 0.3 eV can differ, since a flatter band nearby can outweigh that state.", "The rest of the states lies in shells that aren't named, such as most elements' outer s, or in no orbital, as between the atoms.", "The remaining notes are on the crystal's structure and ground state.", "In a crystal of molecules, the gap in r²SCAN+rVV10 was typically 35 to 45% narrower than by G₀W₀ in our tests."], "caution": "Some of these results are doubtful; see the notes after them.", "structure": {"cell": {"a": 7.55, "b": 15.385, "c": 10.117, "beta": 131.22}, "sites": [["C", "4e", -0.0193, 0.1395, 0.2598], ["C", "4e", 0.052, 0.004, 0.1851], ["C", "4e", 0.0992, 0.5584, 0.3243], ["C", "4e", 0.21, 0.1653, 0.3516], ["C", "4e", 0.2629, 0.5713, 0.0699], ["C", "4e", 0.285, 0.03, 0.2722], ["C", "4e", 0.3702, 0.113, 0.3564], ["C", "4e", 0.3964, 0.6309, 0.0676], ["C", "4e", 0.4364, 0.5264, 0.7769], ["H", "4e", -0.0031, 0.5602, 0.6263], ["H", "4e", 0.137, 0.6816, 0.2436], ["H", "4e", 0.0823, 0.5871, 0.0066], ["H", "4e", 0.2784, 0.5389, 0.3915], ["H", "4e", 0.3698, 0.5899, 0.7148], ["O", "4e", 0.095, 0.21, 0.9587], ["O", "4e", 0.4836, 0.7493, 0.3517], ["N", "4e", 0.3448, 0.0075, 0.6466], ["S", "4e", 0.29, 0.2394, 0.9766], ["Cl", "4e", 0.3214, 0.1487, 0.8425], ["F", "4e", 0.2975, 0.7076, 0.992]], "relaxed_in": "r²SCAN+rVV10", "starting_structure": "a measured one from the Crystallography Open Database"}, "values": {"filled_shells": {"C 2p": {"electrons_per_atom": 2.8, "centre_eV": -5.14, "lower_mark_eV": -10.1, "upper_mark_eV": -1.1}, "H 1s": {"electrons_per_atom": 0.7, "centre_eV": -5.88, "lower_mark_eV": -10.1, "upper_mark_eV": -3.4}, "O 2p": {"electrons_per_atom": 4.7, "centre_eV": -3.91, "lower_mark_eV": -7.3, "upper_mark_eV": -2.1}, "N 2p": {"electrons_per_atom": 3.6, "centre_eV": -3.48, "lower_mark_eV": -9.4, "upper_mark_eV": -0.7}, "S 3p": {"electrons_per_atom": 1.7, "centre_eV": -7.34, "lower_mark_eV": -10.3, "upper_mark_eV": -5.1}, "Cl 3p": {"electrons_per_atom": 5.2, "centre_eV": -2.93, "lower_mark_eV": -6.4, "upper_mark_eV": -1.8}, "F 2p": {"electrons_per_atom": 5.3, "centre_eV": -5.88, "lower_mark_eV": -9.1, "upper_mark_eV": -3.0}}, "shares_within_0.3_eV_of_the_valence_band_top_percent": {"C 2p": 86, "F 2p": 6, "N 2p": 3, "Cl 3p": 2, "O 2p": 2, "the rest": 1}, "shares_within_0.3_eV_of_the_conduction_band_bottom_percent": {"C 2p": 77, "S 3p": 6, "Cl 3p": 5, "O 2p": 4, "N 2p": 2, "F 2p": 1, "the rest": 5}, "shares_of_the_highest_filled_state_percent": {"C 2p": 85, "F 2p": 5, "N 2p": 3, "Cl 3p": 3, "O 2p": 2, "the rest": 1}, "shares_of_the_lowest_empty_state_percent": {"C 2p": 80, "S 3p": 5, "Cl 3p": 4, "O 2p": 4, "F 2p": 1, "N 2p": 1, "the rest": 5}}, "ground_state": {"method": "r²SCAN+rVV10", "program": "our DFT code", "energy_above_hull_meV_per_atom": 338, "magnetic_order": "none"}, "notes_on_the_results": {"notes": ["What a shell has below the lowest energy that is counted, as in the 2s bands of N, O and F, is left out, so its count can be short. That limit may run through a band here, so the marks and centres of C 2p, H 1s and S 3p may depend on it.", "The remaining notes are on the crystal's structure and ground state.", "Its volume ends 8% smaller than in the measured structure from which it began. The calculation leaves out thermal and zero-point expansion."]}, "run_times": {"this_property": ["Our DFT code, r²SCAN+rVV10 single point with density of states (80 atoms, 48 k-points, 256-point k-mesh for the density of states): 15 min on 16 vCPUs (Intel Xeon)."]}}